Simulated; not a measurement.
{"formula": "SrBe3O4", "space_group": "P-62c", "property": "quasiparticle band gap", "method": {"name": "G₀W₀ from r²SCAN, without phonons or spin–orbit coupling, but for the values that name the coupling", "program": "dft", "known_error": "In our tests on 25 oxides such as SnO₂, CaO and LaAlO₃, G₀W₀ from r²SCAN missed 12 measured band gaps by 0.4 eV on average, either way, and lay 0.3 above 13 edges of absorption."}, "notes": ["For the gap with spin–orbit coupling, each band edge is moved as the coupling moves it in r²SCAN.", "Excitons absorb light below this gap: by some tens of meV in a covalent semiconductor, by up to several tenths of an eV in an oxide, and by 1 to 4 eV where molecular ions or separate groups, such as NO₂⁻ or VO₄³⁻, hold them.", "The DFT code gives the quasiparticle levels, and our own scripts extrapolate them in plane waves and k-points and interpolate them onto a denser mesh of k-points."], "structure": {"cell": {"a": 4.587, "c": 8.917}, "sites": [["Sr", "2c", "1/3", "2/3", 0.25], ["Be", "2a", 0, 0, 0], ["Be", "4f", "1/3", "2/3", 0.5711], ["O", "2d", "2/3", "1/3", 0.25], ["O", "6g", 0.3344, 0, 0]], "relaxed_in": "r²SCAN", "starting_structure": "a measured one from the Crystallography Open Database"}, "values": {"band_gap_eV": 6.77, "gap_type": "direct", "valence_top_at": "Γ", "conduction_bottom_at": "Γ", "least_direct_gap_eV": 6.77, "numerical_error_eV": 0.11, "quasiparticle_weight_at_valence_top": 0.8, "quasiparticle_weight_at_conduction_bottom": 0.87, "gap_between_the_same_states_in_r²SCAN_eV": 4.65, "gap_between_the_same_states_with_bare_exchange_eV": 13.6, "band_gap_with_spin_orbit_eV": 6.76, "least_direct_gap_with_spin_orbit_eV": 6.76}, "ground_state": {"method": "r²SCAN", "program": "dft", "energy_above_hull_meV_per_atom": 0, "band_gap_eV": 4.65, "magnetic_order": "none"}, "notes_on_the_results": {"notes": ["On 54 k-points, with the screening and the empty bands cut off at 100 eV, G₀W₀'s gap is an unconverged 6.09 eV. Extrapolating the mesh, from 24 and 54 points, changes that by −0.01 eV. Extrapolating the basis, by runs with harder PAW files and cutoffs of up to 260 eV on a coarser mesh, and by a remainder that is fitted to higher cutoffs in small cells, changes it by +0.69 eV. The numerical error is about ±0.11 eV, mostly from the basis.", "Spin–orbit coupling changes r²SCAN's gap by under 0.02 eV."]}, "run_times": {"this_property": ["G₀W₀@r²SCAN quasiparticle energies with their ground state, 6 runs (16 atoms): from 8 s (3 k-points, 409 bands, 100 eV screening cutoff) to 63 s (3 k-points, 1,593 bands, 260 eV screening cutoff) on 4 vCPUs, summing to 3.3 min.", "r²SCAN single point with band energies (16 atoms, 75 k-points, bands at 12 k-points): 5 s on 4 vCPUs (AMD EPYC).", "r²SCAN+SOC single point with band energies (16 atoms, 75 k-points, with a search for the band edges over many further k-points): 9 s on 16 vCPUs (AMD EPYC).", "Together these used 16 vCPU-minutes."]}}